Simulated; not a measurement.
{"formula": "AlPO4", "space_group": "C222_1", "property": "lattice thermal conductivity", "of": {"temperature_K": 600}, "method": {"name": "the phonons' Boltzmann equation with three-phonon, four-phonon and isotope scattering, and wave-like tunnelling between branches, on forces from r²SCAN", "program": "The DFT code, phono3py 4.13 and FourPhonon 1.3, with our own scripts for the force constants", "known_error": "In our tests near 300 K, some in PBEsol, crystals that were too anharmonic for this method or had imaginary modes came out at 0.3 to 4 times the measured value."}, "notes": ["The crystal is taken as perfectly ordered, and any mixing of its elements on one kind of site, as in a solid solution, would usually lower the conductivity, and greatly if their masses differ widely.", "An element's sites are numbered in the order in which the structure lists them.", "Wavevectors q are in the reciprocal axes of the conventional cell.", "The remaining notes are on the crystal's structure and ground state.", "The gap in r²SCAN is typically 20 to 30% too narrow, by our tests."], "caution": "Some of these results are doubtful; see the notes after them.", "values": {"conductivity_W_per_m_K": null}, "structure": {"cell": {"a": 7.096, "b": 7.111, "c": 6.996}, "sites": [["Al", "4a", 0.1974, 0, 0], ["P", "4b", 0, 0.3043, 0.25], ["O", "8c", 0.0541, 0.1828, 0.0784], ["O", "8c", 0.1662, 0.4286, 0.3067]], "relaxed_in": "r²SCAN", "starting_structure": "a calculated one from the Materials Project"}, "ground_state": {"method": "r²SCAN", "program": "dft", "energy_above_hull_meV_per_atom": 8, "magnetic_order": "none"}, "notes_on_the_results": {"notes": ["The conductivity isn't settled, since the calculation gives its phonons a mean width of 22.7% of their frequencies, counting none as over 100%, which is too wide for the method, whose limit is 8%. That width may be the method's error, since the crystal has stiff bonds, with phonons up to 1257 cm⁻¹, and where such bonds swing, as in a molecular ion, this method can overstate four-phonon scattering. Without four-phonon scattering, whose calculated rates are unsure once they are so high, the mean width would be 5.1%. The fitted force constants give no imaginary phonon.", "The solution itself came to 1.58 W/(m K), as a mean over directions. That and the figures below may be far off, and count as no values. In our tests, crystals that were too anharmonic mostly came out at 0.4 to 0.9 times their measured conductivities, but CuI at 4 times. The force constants were fitted to the forces in 118 randomly displaced supercells, with Born charges found by perturbation theory with r²SCAN.", "By direction, the solution came to 1.52 W/(m K) along a, 1.56 along b and 1.65 along c.", "The heat capacity is 2.35 MJ/(m³ K). In displacements as large as classical thermal motion's, the cubic forces are 17% of the harmonic ones. The strongest bonds set that figure, which says little of a loosely held atom. Over all the modes, most of which carry little heat, the phonons' widths are on average 22.7% of their frequencies, and would be 5.1% without four-phonon scattering. Four-phonon collisions make 54% of the scattering of those that carry the heat.", "Half of the heat is carried by phonons below 168 cm⁻¹, and nine tenths below 641, in a spectrum that reaches 1257 and whose widest gap runs from 759 to 1106. Half is carried by free paths of over 0.51 nm, in modes that hold 9.1% of the heat capacity. Half is carried by phonons that are faster than 2.9 km/s, and half by those that live longer than 0.21 ps. These medians follow whichever modes still carry the heat, so more scattering can raise them.", "By frequency, in steps of 100 cm⁻¹ from zero, the shares of the heat are 38, 18, 11, 5, 7, 9 and 10%, with 2% above 700. By branch, counted from the lowest at each wavevector, the first 6 carry 5, 10, 22, 6, 4 and 3%, and the other 30 together 50%.", "These are the 8 modes with the largest shares of the heat on this mesh of 686 wavevectors, each with its number of equivalent wavevectors, its frequency, speed and lifetime, and their joint share: branch 3 at q = (0, 0, 1/7), ×2, 33 cm⁻¹, 4.8 km/s, 6.6 ps, 4.0%; branch 3 at q = (0, 1/7, 0), ×2, 29 cm⁻¹, 4.4 km/s, 7.5 ps, 3.7%; branch 2 at q = (0, 0, 1/7), ×2, 31 cm⁻¹, 4.3 km/s, 7.2 ps, 3.5%; branch 3 at q = (1/7, 1/7, 0), ×4, 47 cm⁻¹, 4.7 km/s, 2.7 ps, 2.6%; branch 3 at q = (1/7, 1/7, 1/7), ×8, 67 cm⁻¹, 5.5 km/s, 0.66 ps, 1.6%; branch 2 at q = (1/7, 0, 1/7), ×4, 38 cm⁻¹, 4.4 km/s, 0.80 ps, 0.7%; branch 3 at q = (1/7, 0, 0), ×2, 28 cm⁻¹, 4.2 km/s, 1.4 ps, 0.6%; branch 3 at q = (0, 1/7, 1/7), ×4, 42 cm⁻¹, 3.4 km/s, 1.1 ps, 0.6%. The modes nearest Γ also stand for the longer waves that the mesh misses, so their shares, and those of the lowest frequencies, depend on the mesh. The four-phonon rates are sampled at random, so the lifetime and share of a mode that is scattered mostly that way can be far off.", "It would be 118% higher without four-phonon scattering, the same with one isotope of each element, and the same by relaxation times, which treat every collision as resisting the flow. The rise without four-phonon scattering is more than those collisions' share suggests, partly since it rests on modes with little other scattering, which are sampled coarsely. Tunnelling between modes gives 69% of it, or 1.1 W/(m K), which is left out of the shares of the heat above. Our own correction for the longest sound waves, which phono3py's mesh samples poorly, gives 2% of the conductivity. In grains of 100 nm, whose walls scatter every phonon, it is 1.55 W/(m K), or 98% as much. That includes 1.1 W/(m K) of tunnelling, which was calculated again with the walls' scattering added to the modes' widths. Of the heat in those grains, tunnelling aside, half is carried below 182 cm⁻¹ and nine tenths below 643, and the lowest three branches carry 34%. With tunnelling, the conductivity within such a grain is 1.51 W/(m K) along a, 1.54 along b and 1.61 along c. Tunnelling isn't calculated again for the mean values without four-phonon scattering and with one isotope of each element, but is held at 1.1 W/(m K).", "By the fitted force constants, the lowest optical mode at Γ is 43 cm⁻¹, with 98% of its kinetic energy on O (50% on O2 and 47% on O1); and the lowest mode of the waves that double the cell, at q = (1/2, 1/2, 1/2), is 39 cm⁻¹, with 72% of its kinetic energy on O (38% on O2 and 34% on O1), 16% on P and 12% on Al. Under 40 cm⁻¹ the fit can be off by tens of cm⁻¹, and can hide a weak instability. A mode can be low because its atoms are heavy, so these shares needn't show which atom is held most loosely.", "At 600 K its phonons are strongly damped. Heat then also shifts their frequencies, which is left out, and can change the value by a third or more. The widths and the four-phonon share may be too high, and the conductivity too low, since the crystal has stiff bonds, with phonons up to 1257 cm⁻¹, and where such bonds swing, as in a molecular ion, this method can overstate four-phonon scattering.", "A separate calculation of its harmonic spectrum, by frozen waves, found no imaginary mode at its own wavevectors.", "The remaining notes are on the crystal's structure and ground state.", "The crystal lies 8 meV per atom above another structure of this formula, a measured one (COD 9010367) in space group P3_121."]}, "run_times": {"this_property": ["Drawing of randomly displaced supercells: 2 s on 4 vCPUs (AMD EPYC).", "r²SCAN single point, 78 runs: from 7 s (36 atoms, 6 k-points) to 24 s (48 atoms, 2×2×2 k-mesh) on 4 vCPUs (AMD EPYC), summing to 19 min.", "r²SCAN single point, 44 runs (60 atoms): from 5 s (8 k-points) to 10 s (2×2×2 k-mesh) on 16 vCPUs, summing to 5.6 min.", "r²SCAN DFPT permittivity and Born charges with their ground state (12 atoms, 72 k-points, further k-points of its own for the field's response): 10 s on 16 vCPUs (AMD EPYC).", "phono3py and FourPhonon, phonon Boltzmann transport with three-phonon scattering and randomly sampled four-phonon processes, after a fit of force constants to given forces (12 atoms, 686 three-phonon q-points): 3.8 min on 16 vCPUs (AMD EPYC).", "Together these used 3.8 vCPU-hours."]}}